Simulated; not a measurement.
{"formula": "Ba6AgAu2", "space_group": "Pnnm", "property": "orbital make-up of the electronic states", "method": {"name": "r²SCAN, with Löwdin's projections of the states", "program": "our DFT code", "known_error": "In our tests on 61 crystals, our DFT code and VASP agreed within 0.05 eV on a centre and 1 point on a share nine times in ten, but another choice of orbitals often changes a share by 10 to 60% of itself, and typically moves a centre by 0.1 eV, or by 0.3 for an early metal's d and 0.7 for a metal's p."}, "notes": ["Our DFT code projects the states on free atoms' orbitals, made orthogonal by Löwdin's method, and our own script averages over energy, so counts and shares are approximate.", "A shell's centre is the mean energy of the middle 80% of its filled states, over all its element's atoms, and its marks are the means around their 10% and 90% points. Its count includes its share of the bonds, so a formally empty shell has one too.", "Energies are from the Fermi level, and states are counted down to −12 eV, or −17 for Ba 5p. A shell may have gaps between its marks, so its centre is a mean and needn't be a level. Weight in a distant band can pull a mark far out, and the centre too.", "Densities of states are of both spins, and are converged to about 5%, except beside narrow peaks and in dips. Those at the Fermi level are averaged over about 0.1 eV, so beside a steep edge they take in its tail.", "The rest of the states lies in shells that aren't named, such as most elements' outer s, or in no orbital, as between the atoms. Most metals' empty p shells aren't projected on, so their neighbours' counts and shares take in part of that weight.", "The empty d shell of Ba is projected on for the shares, and not for the counts.", "The d shell of Ba is wide enough to take in part of the neighbours' states, so its weight at the Fermi level can be too high.", "These states are calculated without spin–orbit coupling, which would split Au 5d and Ba 5p."], "structure": {"cell": {"a": 7.699, "b": 8.257, "c": 14.154}, "sites": [["Ba", "4g", 0.2287, 0.3423, 0], ["Ba", "8h", 0.2474, 0.826, 0.1676], ["Ag", "2a", 0, 0, 0], ["Au", "4f", 0, 0.5, 0.1737]], "relaxed_in": "r²SCAN", "starting_structure": "a calculated one from the Alexandria database"}, "values": {"filled_shells": {"Ba 5p": {"electrons_per_atom": 6.0, "centre_eV": -14.73, "lower_mark_eV": -14.9, "upper_mark_eV": -14.6}, "Ag 4d": {"electrons_per_atom": 9.9, "centre_eV": -5.25, "lower_mark_eV": -5.3, "upper_mark_eV": -5.2}, "Au 5d": {"electrons_per_atom": 9.8, "centre_eV": -4.91, "lower_mark_eV": -5.0, "upper_mark_eV": -4.8}}, "states_at_the_fermi_level_per_eV_per_atom": 0.67, "mean_states_per_eV_per_atom_in_ranges_from_the_fermi_level": {"−1.5 to 0 eV": 0.64, "−0.3 to 0 eV": 0.6, "0 to 0.3 eV": 1.07, "0 to 1.5 eV": 1.6}, "shares_at_the_fermi_level_percent": {"Ba 5d": 70, "Au 5d": 1, "the rest": 29}, "states_at_the_fermi_level_per_eV_per_atom_of_its_element": {"Ba 5d": 0.7, "Ag 4d": 0.016, "Au 5d": 0.021}}, "ground_state": {"method": "r²SCAN", "program": "our DFT code", "energy_above_hull_meV_per_atom": 19, "magnetic_order": "none"}, "notes_on_the_results": {"notes": ["Within 1.5 eV of the Fermi level the density of states, per eV and atom and averaged over about 0.1 eV, is highest (2.42) at +0.55 eV. It stays above half of that from +0.28 to +1.18 eV. Within 1.5 eV of the Fermi level it is lowest (0.29) at the lower end of that range."]}, "run_times": {"this_property": ["Our DFT code, r²SCAN single point with density of states, 2 runs (18 atoms, 75 k-points, 360-point k-mesh for the density of states): 70 s to 1.8 min each on 16 vCPUs.", "Of these, the runs added for the analysis of the shells (methods run: r²SCAN) used 29 vCPU-minutes.", "Of these, the runs added for the analysis of the Fermi level (methods run: r²SCAN) used 19 vCPU-minutes.", "A calculation may also rest on runs that weren't added for it."]}}